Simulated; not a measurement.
{"series": "Knocking Mo, kicked with one shared ligand, off bare Mo(110), along the normal, after a modification (6 in the cell, or 7.2 per nm²)", "what_changes": "the modifier, and with it the site", "about": "These values are gathered from the members' own records, and the series may have further members that aren't given here. A pair of members is compared in the methods that have both. The methods disagree on it if two put it in opposite orders, each by more than any stated margin, and it's otherwise too close to tell if one is within that margin. Signs are counted likewise. A percentage is null where the mean size is within the margin. Agreement between methods doesn't show that they're right.", "quantities": [{"quantity": "the least kick that takes it off, in eV", "methods_and_checks": ["Molecular dynamics in r²SCAN in VASP, on few k-points, with each threshold found to within 3%. Where surfaces are compared, each has one site, chosen for its few bonds to the host, and beside a foreign atom if any is. It needn't be the easiest site. A group's atoms all get the same velocity, and the threshold for a recoil of just one of them could be quite different. A sample was searched again in other functionals. Three thresholds in r²SCAN were checked against electron-beam damage. A threshold's largest part is the energy to free an atom, which was checked by 24 elements' cohesive energies, without zero-point or spin–orbit terms. In r²SCAN those are a mean of 0.36 eV (6%) off, and the differences between elements 0.51 eV (25%), of which 94% have the right sign. The three thresholds meet the marks that were set beforehand, but those differences miss theirs, of 20%, so a comparison between elemental solids is rough."], "members": [{"member": "added Br: MoBr from atom 52, with 13 bonds to Br and Mo", "note": "It probably has to squeeze past another atom.", "r²SCAN": 11.0}, {"member": "added Cl: MoCl from atom 37, with 13 bonds to Cl and Mo", "note": "It probably has to squeeze past another atom.", "r²SCAN": 10.1}, {"member": "added F: MoF from atom 49, with 13 bonds to F and Mo", "note": "It probably has to squeeze past another atom.", "r²SCAN": 8.97}, {"member": "added H: MoH from atom 33, with 13 bonds to H and Mo", "note": "Mo leaves.", "r²SCAN": 7.88}, {"member": "added N: MoN from atom 53, with 13 bonds to Mo and N", "note": "Mo leaves. It probably has to squeeze past another atom.", "r²SCAN": 16.0}, {"member": "added S: MoS from atom 36, with 14 bonds to Mo and S", "r²SCAN": 11.1}]}, {"quantity": "the frozen removal energy, in eV", "methods_and_checks": ["In VASP, on few k-points. The energy to take the kicked atoms far away with every atom frozen, theirs and the slab's, as single points on the r²SCAN structure. The slab and the free atoms are each neutral, and each the lowest that a few starting spins led to. The other methods start from r²SCAN's electronic states, and only rVV10 has long-range dispersion. Nothing relaxes, so it's more than a desorption energy. It can't be measured."], "members": [{"member": "added Br: MoBr from atom 52, with 13 bonds to Br and Mo", "r²SCAN": 8.11, "r²SCAN+rVV10": 8.76, "PBEsol": 9.85, "RPBE": 7.21}, {"member": "added Cl: MoCl from atom 37, with 13 bonds to Cl and Mo", "r²SCAN": 8.16, "r²SCAN+rVV10": 8.76, "PBEsol": 9.85, "RPBE": 7.27}, {"member": "added F: MoF from atom 49, with 13 bonds to F and Mo", "r²SCAN": 8.63, "r²SCAN+rVV10": 9.1, "PBEsol": 10.03, "RPBE": 7.61}, {"member": "added H: MoH from atom 33, with 13 bonds to H and Mo", "r²SCAN": 8.77, "r²SCAN+rVV10": 9.2, "PBEsol": 10.29, "RPBE": 8.14}, {"member": "added N: MoN from atom 53, with 13 bonds to Mo and N", "r²SCAN": 11.72, "r²SCAN+rVV10": 12.21, "PBEsol": 12.94, "RPBE": 10.4}, {"member": "added S: MoS from atom 36, with 14 bonds to Mo and S", "r²SCAN": 10.22, "r²SCAN+rVV10": 10.83, "PBEsol": 11.78, "RPBE": 9.18}], "agreement": {"margin": 0.1, "all methods": {"on_each_member's_sign": {"agree": 6, "disagree": 0}, "on_each_pair's_order": {"agree": 13, "disagree": 0, "too_close_to_tell": 2}}, "r²SCAN+rVV10 against r²SCAN": {"on_each_member's_sign": {"agree": 6, "disagree": 0}, "on_each_pair's_order": {"agree": 13, "disagree": 0, "too_close_to_tell": 2}, "mean_difference": 0.542, "mean_absolute_difference_as_percent_of_the_mean_size": 5.8, "mean_absolute_difference_in_changes_between_members_as_percent_of_their_mean_size": 6.7}, "PBEsol against r²SCAN": {"on_each_member's_sign": {"agree": 6, "disagree": 0}, "on_each_pair's_order": {"agree": 14, "disagree": 0, "too_close_to_tell": 1}, "mean_difference": 1.52, "mean_absolute_difference_as_percent_of_the_mean_size": 16.4, "mean_absolute_difference_in_changes_between_members_as_percent_of_their_mean_size": 14.4}, "RPBE against r²SCAN": {"on_each_member's_sign": {"agree": 6, "disagree": 0}, "on_each_pair's_order": {"agree": 14, "disagree": 0, "too_close_to_tell": 1}, "mean_difference": -0.967, "mean_absolute_difference_as_percent_of_the_mean_size": 10.4, "mean_absolute_difference_in_changes_between_members_as_percent_of_their_mean_size": 16.5}}}]}